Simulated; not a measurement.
{"formula": "HfRh3B", "space_group": "Pm-3m", "property": "plasma frequency and Fermi velocity", "method": {"name": "r²SCAN", "program": "The DFT code and BoltzTraP2 26.3.1", "known_error": "In our tests on 28 metals, its plasma frequencies missed the measured ones by 13% in the median and were mostly too high, most of all in the magnets Fe and FeSn, at 1.7 and 2.6 times the measured."}, "notes": ["BoltzTraP2 interpolated the bands from 280 irreducible k-points. The sums over the Fermi surface are at 300 K, without spin–orbit coupling. The plasma frequency is Drude's, unscreened. All electrons are taken to have one mean free path λ, which isn't calculated. Correlations that make electrons heavier are left out."], "caution": "Some of these results are doubtful; see the notes after them.", "values": {"plasma_frequency_eV": 0.53, "rms_fermi_velocity_1e5_m_per_s": 3.15, "resistivity_times_mean_free_path_1e-16_ohm_m2": 637}, "structure": {"cell": {"a": 4.096}, "sites": [["Hf", "1a", 0, 0, 0], ["Rh", "3c", 0, 0.5, 0.5], ["B", "1b", 0.5, 0.5, 0.5]], "relaxed_in": "r²SCAN", "starting_structure": "a calculated one from the Materials Project"}, "ground_state": {"method": "r²SCAN", "program": "dft", "energy_above_hull_meV_per_atom": 43, "magnetic_order": "none"}, "notes_on_the_results": {"notes": ["In this method it has few carriers, whose number rests on a slight overlap of the bands, so these figures are only rough.", "The remaining notes are on the crystal's structure and ground state.", "The ground state's bands, in r²SCAN, touch or overlap only slightly, and that functional can close a real gap."]}, "run_times": {"this_property": ["r²SCAN single point with band energies, 5 runs (5 atoms, 686 k-points): from 7 s (bands at 56 k-points) to 13 s (bands at 320 k-points) on 4 vCPUs (Intel Xeon), summing to 54 s.", "BoltzTraP2, band interpolation and Boltzmann transport, 3 runs (5 atoms): from 3 s (4 bands, 56 irreducible k-points) to 4 s (6 bands, 140 irreducible k-points) on 4 vCPUs (Intel Xeon), summing to 10 s.", "Together these used 4.3 vCPU-minutes."]}}